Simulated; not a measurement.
{"title": "Cl₂ breaking its Cl–Cl bond, on bare CoSi₂(111), ending in a Si–Co–Si trilayer", "sort": "an etchant's dissociation", "process": "chemical etching, by neutral molecules or atoms in a vacuum, with no ions, light or solvent", "equation": "the surface + Cl₂(g) → 2 Cl (each on 1 Co and 1 Si)", "notation": "A star marks an atom that is bound to the rest of the solid, a dot a dangling bond, and (g) one molecule or atom in the gas.", "surface": "bare CoSi₂(111), ending in a Si–Co–Si trilayer.", "molecules": ["Cl₂, chlorine"], "series": [{"series": "A molecule breaks one of its bonds on a bare surface (the surface: bare CoSi₂(111), ending in a Si–Co–Si trilayer)", "what_changes": "the etchant", "here": "Cl₂"}, {"series": "A molecule breaks one of its bonds on a bare surface (the etchant: Cl₂)", "what_changes": "the surface and its site", "here": "bare CoSi₂(111), ending in a Si–Co–Si trilayer"}], "method": {"slab": "The slab was cut from the bulk crystal, with 3 Si–Co–Si trilayers. The lowest is held at the bulk's places. For this record DFT relaxed all but the 27 held atoms of the slab's 81 (Co₂₇Si₅₄), in a periodic cell of 11.26 by 11.26 Å at 120° (1.10 nm²) that is 25 Å high.", "dft": "Plane-wave PAW DFT, with a cutoff of 510 eV (around which the plane waves fade out), a 3×3 mesh of k-points shifted from Γ by 0.5 and 0.5 of a step, Gaussian smearing of 0.2 eV and a dipole correction. Each gas is one molecule in a box, at the same cutoff. Structures were converged on r²SCAN+rVV10's own forces, to 0.03 eV/Å unless a doubt says otherwise, by our optimiser, in which a learned potential only chooses the next point. Each energy is then a single point with a search for lower electronic states, magnetic ones included. The values in rev-vdW-DF2 and RPBE are such single points on r²SCAN+rVV10's structures, and not those methods' own minima or saddles. RPBE has no dispersion term, so can put a state that dispersion binds, as it does a large adsorbed molecule, far too high.", "search": "Paths were searched with the potential PET-MAD (PET-MAD-S 1.6, learned from r²SCAN without spin), with D3(BJ) added. From 6 choices of reacting atoms it relaxed 80 poses with the bonds half made, tried to climb from 16 of them to saddles, and drove the bonds from 10 other starts, and found 10 paths, repeats included. The choices were of these sorts: with only Cl drawn to Si; with only Cl drawn to Co; with Cl drawn to Co and Cl to Si; with Cl drawn to Si and Cl to Co; with Cl drawn to Si and Cl to Si; with Cl drawn to Co and Cl to Co. One of the lowest paths was then tried in DFT. A lower path, or another reaction altogether, may exist. Any barrier between the gas and the path's start wasn't searched for in DFT. Beside those counts, a second search from 40 new starts, with another learned potential, offered DFT no further path. The lowest product was sought from poses of the whole gas, and then by 394 relaxations in another learned potential, with the fragments set down at random sites or as in like cases' products. DFT relaxed 4 of the forms that those searches gave. The times that are listed leave out those searches' runs on the potentials.", "zero_point_terms": "They are harmonic, from the vibrations of 10 atoms at and around the reacting bonds, with all the others held."}, "known_errors": ["This sort of step hasn't been checked against measurements. Where 17 saddles from the same search were set against experiments, mostly for small molecules on silicon and metals, r²SCAN+rVV10's energy from the gas was off by 0.38 eV on average (70% of their mean size), and too low in 16. In a related check of 14 measured bonds of H, O, Cl and I atoms to metals, r²SCAN+rVV10 overbound by a mean 12% (28% in the four with a halogen), where RPBE erred by 5%.", "In a random 44 steps with a whole barrier, a harder search from another seed moved that by a mean 0.04 eV (3%), and lowered no highest saddle by over 0.05 eV, but in two it found only a barrier 0.3 or 0.5 eV (5 or 48%) higher. Of eight with a partial or stray path, it lowered one by 1.05 eV (75% of those barriers' mean). Of 11 with no barrier, it gave a saddle in one. ", "Energies are electronic ones, extrapolated to no smearing, with no zero-point, thermal or entropy terms and no spin–orbit coupling. They hold for this slab and coverage, and the slab's size wasn't varied for this case."], "reacting_bonds": {"mechanism_searched": "One Cl–Cl bond parts. The halves were drawn towards open atoms of the surface, but are free to end anywhere, or to part further.", "site_and_mechanism": "with only Cl drawn to Si", "bonds_to_break": ["Cl82–Cl83"], "pairs_that_the_search_drew_together": ["Si73–Cl82"]}, "outcome": "No barrier was found along this path. DFT followed it downhill to the reacted state. It starts 0.20 eV below the reactants apart, with the gas's nearest atom 3.6 Å from one of the surface's. The gas can also stay whole, as the adsorbed complex, and the barrier from that is unknown.", "values": [{"quantity": "barrier from the path's start to its end", "definition": "No saddle was found, in r²SCAN+rVV10. The other methods didn't test that.", "eV": {"r²SCAN+rVV10": 0.0}}, {"quantity": "adsorption energy", "definition": "The energy of the adsorbed complex less that of the reactants apart. It's negative where the gas binds, before it reacts. Only places near the reacting sites were searched.", "eV": {"r²SCAN+rVV10": -0.24, "rev-vdW-DF2": -0.22, "RPBE": 0.13}, "agreement": "The slab's 2 methods with dispersion agree on the sign, and span 0.02 eV, or 8% of r²SCAN+rVV10's value. RPBE, without dispersion, has the opposite sign to r²SCAN+rVV10.", "zero_point_term_to_add_eV": {"r²SCAN+rVV10": 0.01}}, {"quantity": "reaction energy", "definition": "The energy of the path's end less that of the reactants apart. It's negative where the step releases energy. The product is the minimum in which this path ends, and may not be the lowest.", "eV": {"r²SCAN+rVV10": -4.3, "rev-vdW-DF2": -3.72, "RPBE": -2.95}, "agreement": "The slab's 2 methods with dispersion agree on the sign, and span 0.58 eV, or 13% of r²SCAN+rVV10's value. RPBE, without dispersion, has the same sign as r²SCAN+rVV10.", "zero_point_term_to_add_eV": {"r²SCAN+rVV10": 0.05}}], "notes": ["A separate search over sites and conformers found no product of this equation alone that lies more than 0.05 eV below this path's."], "states": {"about": "All of these are r²SCAN+rVV10's, unless a key names another method. An atom's number is its place in the cell, and a bonded neighbour is any atom within about 1.3 times the sum of the covalent radii, which at a saddle can be a mere contact. Energies count from the surface before the step, with any arriving gas far away. Bader's charges are left out where their basins were doubtful, and on a slab with covalent bonds between like atoms, where their signs can mislead. Löwdin's are on another scale, and are too positive by the electrons that their orbitals miss, as their mean shows. Where a molecule has no bound empty level, its LUMO is a state of its box. The dipole is the whole cell's, and is positive where its positive end is on top.", "in_order": [{"state": "the surface before the step", "is": "a minimum", "bonded_neighbours_Å": {"Si73": "Co65 2.26, Co68 2.26, Co64 2.27, Si56 2.60, Si61 2.60, Si55 2.61"}, "loewdin_charges_e": {"Si73": -0.08, "mean of all atoms": 0.12}, "work_function_eV": 5.33, "dipole_e_Å": -0.06}, {"state": "the arriving gas", "is": "a molecule of Cl₂", "lengths_Å": {"Cl82–Cl83": 1.99}, "bonded_neighbours_Å": {"Cl82": "Cl83 1.99", "Cl83": "Cl82 1.99"}, "loewdin_charges_e": {"Cl82": 0.05, "Cl83": 0.05, "mean of all atoms": 0.05}, "homo_lumo_gap_eV": {"r²SCAN+rVV10": 3.47}}, {"state": "the adsorbed complex", "is": "a minimum off the path, the lowest that was found with the gas whole, which may lie at another site", "energy_eV": -0.24, "lengths_Å": {"Cl82–Cl83": 1.99, "Cl82–Si77": 3.74, "Cl82–Si73": 3.77}, "bonded_neighbours_Å": {"Si73": "Co65 2.26, Co64 2.26, Co68 2.27, Si56 2.60, Si61 2.60, Si55 2.61", "Si77": "Co69 2.26, Co72 2.26, Co68 2.27, Si56 2.59, Si60 2.60, Si59 2.60", "Cl82": "Cl83 1.99", "Cl83": "Cl82 1.99"}, "loewdin_charges_e": {"Si73": -0.08, "Si77": -0.07, "Cl82": 0.06, "Cl83": 0.06, "mean of all atoms": 0.11}, "work_function_eV": 5.27, "dipole_e_Å": -0.03}, {"state": "the path's start", "is": "no minimum, but the point from which DFT's free relaxation began, as the potential's search placed it", "energy_eV": -0.2, "lengths_Å": {"Cl82–Cl83": 2.0, "Si73–Cl82": 3.63}}, {"state": "the path's end", "is": "a minimum", "energy_eV": -4.3, "lengths_Å": {"Cl82–Cl83": 3.69, "Si73–Cl82": 2.15}, "bonded_neighbours_Å": {"Si73": "Cl82 2.15, Co68 2.20, Co64 2.23, Co65 2.29, Si56 2.52, Si61 2.57, Si55 2.58", "Cl82": "Si73 2.15, Co65 2.41", "Cl83": "Si75 2.17, Co64 2.39"}, "loewdin_charges_e": {"Si73": 0.19, "Cl82": -0.15, "Cl83": -0.15, "mean of all atoms": 0.11}, "work_function_eV": 5.15, "dipole_e_Å": 0.04, "other_bonds_since_the_reactants": "Co64–Cl83, Co65–Cl82 and Si75–Cl83 formed"}]}, "structures": {"about": "Positions in Å of the reacting groups and the atoms that hold them, with the vacuum along +z. The minima and saddles are r²SCAN+rVV10's. The slab is periodic in its plane, so two bonded atoms may be printed a cell apart.", "the path's start": "Si55 1.89 7.58 12.14; Si56 0.01 10.82 12.14; Si61 -1.87 7.58 12.14; Co64 0.01 6.49 12.93; Co65 -1.87 9.74 12.96; Co68 1.88 9.74 12.93; Si73 0.01 8.66 13.60; Si75 1.88 5.41 13.59; Cl82 -1.13 8.35 17.04; Cl83 -0.68 7.17 18.60", "the path's end": "Si55 1.93 7.53 12.13; Si56 0.00 10.83 12.15; Si61 -1.85 7.59 12.18; Co64 0.00 6.51 13.04; Co65 -1.91 9.77 13.09; Co68 1.90 9.73 12.85; Si73 0.07 8.70 13.49; Si75 1.98 5.36 13.55; Cl82 -1.00 9.27 15.26; Cl83 0.82 6.06 15.25"}, "run_times": ["search for the step's paths with the learned potential PET-MAD and D3(BJ) (83 atoms): 811 s on 16 vCPUs (Intel Xeon).", "starts for a second search with the learned potential PET-MAD and D3(BJ) (83 atoms): 289 s on 8 vCPUs (AMD EPYC).", "searches for saddles and their ends with a learned potential, and not DFT (83 atoms): 94 s on one shared H100.", "r²SCAN+rVV10 relaxation, with the learned potential PET-MAD choosing the steps, 6 runs (81 to 83 atoms): 96 to 231 s each on 16 vCPUs (AMD EPYC, AMD EPYC 9755, Intel Xeon 6975P-C).", "r²SCAN+rVV10 single point, with a search for lower electronic states, 8 runs (81 to 83 atoms): 340 to 688 s each on 16 vCPUs (AMD EPYC, AMD EPYC 9755).", "r²SCAN+rVV10 relaxation of a molecule in the DFT code, with the learned potential PET-MAD choosing the steps (2 atoms): 10 s on 8 vCPUs (AMD EPYC).", "r²SCAN+rVV10 single point of a molecule in the DFT code, with a search for lower electronic states (2 atoms): 13 s on 8 vCPUs (AMD EPYC).", "r²SCAN+rVV10 search for saddles and their ends in the DFT code, with the learned potential PET-MAD choosing the steps (83 atoms): 1,399 s on 16 vCPUs (AMD EPYC 9755).", "rev-vdW-DF2 single point of a molecule in the DFT code, with a search for lower electronic states (2 atoms): 9 s on 8 vCPUs (AMD EPYC).", "RPBE single point of a molecule in the DFT code, with a search for lower electronic states (2 atoms): 5 s on 8 vCPUs (AMD EPYC).", "rev-vdW-DF2 single point, with a search for lower electronic states (81 atoms): 424 s on 16 vCPUs (AMD EPYC).", "RPBE single point, with a search for lower electronic states (81 atoms): 638 s on 16 vCPUs (Intel Xeon).", "rev-vdW-DF2 single points on 2 structures in the DFT code, with a search for lower electronic states (83 atoms): 1,125 s on 16 vCPUs (Intel Xeon).", "RPBE single points on 2 structures in the DFT code, with a search for lower electronic states (83 atoms): 375 s on 16 vCPUs (AMD EPYC).", "r²SCAN+rVV10 force constants by finite differences in the DFT code, 3 runs (81 to 83 atoms): 1,508 to 2,453 s each on 16 vCPUs (AMD EPYC 9755, Intel Xeon 6975P-C).", "r²SCAN+rVV10 force constants by finite differences in the DFT code (2 atoms): 23 s on 8 vCPUs (AMD EPYC)."]}